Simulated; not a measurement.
{"formula": "AgAlO2", "space_group": "R-3m", "property": "doping limits", "method": {"name": "r²SCAN supercells of the charged native defects, at one k-point, corrected for their size, and set against HSE06's band edges", "program": "VASP 6.6.1, with our DFT code for the band edges and the permittivity, and pydefect 0.10.1 for the correction", "known_error": "Where two crystals' limits differed by 0.75 eV or more, the one with the lower value had reached the higher measured carrier density in 26 of 26 p-type pairs, mostly against three oxides, and 36 of 47 n-type ones, and in wide gaps the limits can be too hopeful by 0.7 eV or more."}, "notes": ["The limits are from vacancies of Ag, Al and O; interstitial Ag, Al and O; the antisites O on Ag, O on Al, Ag on O, Al on O, Al on Ag and Ag on Al. Net charges are in brackets, with any spin. With its electrons paired, each is taken at its usual charges, or, if it has none, at growing charges of both signs, up to one that is too great for it, and beyond 4 only as far as its ions' full charges lead. Unpaired electrons are tried where one of those states has a level for them. A listed state needn't be the defect's stable one anywhere in the gap, and at a high charge may include carriers that the host traps beside it. The supercell has 72 atoms, and its images lie 9.5 Å apart. There, at one mean-value k-point, away from Γ, VASP relaxed 66 defect structures with PBEsol, and then, with r²SCAN, each defect's best at each charge that it held. A relaxation stops, often at its first step in the second functional, once it is predicted to gain under 4 meV more in the first or 8 meV in the second, and that gain is counted. One that runs out of steps may have up to 50 meV left. The size correction (after Kumagai and Oba) uses a static permittivity of 8.1 to 11.0 by axis.", "A limit is the Fermi level at which the first of these native defects costs nothing, and says nothing of whether a dopant dissolves or is shallow.", "The remaining notes are on the crystal's structure and ground state.", "r²SCAN puts Cu's and Ag's filled d levels too high, so such a compound's gap is typically 0.8 to 1.5 eV too narrow, and can close."], "caution": "Some of these results are doubtful; see the notes after them.", "values": {"host_band_gap_eV": 2.8, "p_type_limit_above_valence_band_eV": -0.65, "n_type_limit_below_conduction_band_eV": 0.57, "growth_for_these_limits": "the one that needs the least gas"}, "structure": {"cell": {"a": 2.88, "c": 18.39}, "sites": [["Ag", "3a", 0, 0, 0], ["Al", "3b", 0, 0, 0.5], ["O", "6c", 0, 0, 0.1148]], "relaxed_in": "r²SCAN", "starting_structure": "a calculated one from the Materials Cloud three-dimensional crystals database, as copied in the data set Massive Atomic Diversity"}, "ground_state": {"method": "r²SCAN", "program": "our DFT code", "energy_above_hull_meV_per_atom": 0, "magnetic_order": "none"}, "notes_on_the_results": {"notes": ["Aligned by the mean electrostatic potential, HSE06's valence-band top lies 0.72 eV below r²SCAN's, and its conduction-band bottom 0.23 eV above r²SCAN's, whose gap is 1.86 eV with the supercell's settings. The chemical potentials are bounded by the crystal's competing phases, calculated in our DFT code with r²SCAN at 0 K, and by O₂ at 1000 K and 1 bar, with free energies from CODATA and the NIST-JANAF tables. Any lower form of its own formula is ignored.", "p-type limit: −0.65 eV, counted from the valence-band top into the gap, and so inside the band. Only with the Fermi level there would the O vacancy (2+) cost nothing. In a gap this wide, the error in that edge leaves it open whether p-type doping is hindered. This is with chemical potentials, counted from the elements at 0 K, of 0.00 eV for Ag, −6.90 eV for Al and −0.91 eV for O, in equilibrium with elemental Ag and solid Al₂O₃ from the Materials Project. By these energies the crystal can't form from O₂ at 1000 K and 1 bar (−1.10 eV for O), so the growth that needs the least of that gas is taken, whether or not it is the best. For p-type doping it is usually the worst.", "In that growth, with the Fermi level at the valence-band top, the formation energies, in the order in which the donors would pin it, are 1.31 eV for the O vacancy (2+), 4.49 eV for interstitial Al (3+), 3.16 eV for Al on Ag (2+), 5.58 eV for Ag on O (3+), 4.52 eV for Ag on O (2+, spin 1/2), 2.40 eV for the O vacancy (+, spin 1/2), 5.13 eV for interstitial Al (2+, spin 1/2), 7.91 eV for Al on O (3+), 3.52 eV for interstitial Ag (+), 4.39 eV for Al on Ag (+, spin 1/2), 9.30 eV for Al on O (2+, spin 1/2), 5.41 eV for Ag on O (+), 7.72 eV for O on Al (+) and 11.04 eV for Al on O (+). Where a defect costs more at a greater charge, by these energies it never takes that charge with the Fermi level in the gap. Around the O vacancy (2+), its 3 nearest Al (at first 1.92 Å away) move about 0.25 Å outwards, and its nearest Ag (at first 2.11 Å away) moves about 0.05 Å inwards.", "n-type limit: 0.57 eV, counted from the conduction-band bottom into the gap. With the Fermi level there, the Ag vacancy (−) costs nothing. This is in the same growth.", "In that growth, with the Fermi level at the conduction-band bottom, the formation energies, in the order in which the acceptors would pin it, are −0.57 eV for the Ag vacancy (−), 0.13 eV for the Al vacancy (3−), 1.29 eV for Ag on Al (2−), 1.98 eV for the Al vacancy (2−, spin 1/2), 3.57 eV for O on Al (3−), 2.60 eV for interstitial O (2−), 1.31 eV for O on Ag (−), 1.35 eV for Ag on Al (−, spin 1/2), 4.39 eV for O on Al (2−, spin 1/2), 3.08 eV for interstitial O (−, spin 1/2), 5.32 eV for O on Al (−), 8.69 eV for Ag on O (−) and 14.02 eV for Al on O (−). Around the Ag vacancy (−), its 2 nearest O (at first 2.11 Å away) move by under 0.05 Å on average.", "HSE06 often falls short in a gap this wide. DD-RSH-CAM, a hybrid whose exact exchange follows the crystal's screening in r²SCAN, puts the band edges 3.5 eV apart, by our DFT code and without spin–orbit coupling. In oxides that is often 0.5 eV or more too wide. With its edges in place of HSE06's, the same defects would give a p-type limit of 0.06 eV and an n-type limit of 0.54 eV. In our tests on four oxides and nitrides, published n-type limits lay within about 0.2 eV of DD-RSH-CAM's, and three p-type ones between the two hybrids'.", "O on Ag (+), O on Al (3+), O on Al (2+), Al on O (5+) and Al on O (4+) are left out, since each doesn't hold that charge here, and takes electrons from the valence band or from distant atoms. O on Ag (3−), O on Ag (2−), O on Al (5−), O on Al (4−), Ag on O (3−), Ag on O (2−), Al on O (3−) and Al on O (2−) are left out, since each doesn't hold that charge here, and gives electrons to the conduction band or to distant atoms. Whether a defect holds a charge was tested only in PBEsol or r²SCAN, so a state that is left out might be held with the Fermi level between r²SCAN's band edge and HSE06's. The p-type limit lies beyond r²SCAN's own band edge, so such a state could pin the Fermi level sooner. A hole or an electron in a wide orbital that is made of a band's own states is taken to move with that band's edge from r²SCAN to HSE06. The formation energies above include that change, which is 1.43 eV for Ag on O (3+), 0.72 eV for the Al vacancy (2−, spin 1/2), 0.46 eV for Ag on O (−) and 0.46 eV for Al on O (−)."]}, "run_times": {"this_property": ["Our DFT code, r²SCAN single point (4 atoms, 256 k-points): 3 s on 4 vCPUs (AMD EPYC).", "Our DFT code, HSE06 single point with band energies (4 atoms, 256 k-points, bands at 2 k-points): 15 s on 16 vCPUs (AMD EPYC).", "Our DFT code, r²SCAN single point with band energies (4 atoms, 400 k-points, bands at 4 k-points): 5 s on 4 vCPUs (AMD EPYC).", "Our DFT code, r²SCAN DFPT Γ-point phonons, permittivity and Born charges with their ground state (4 atoms, 256 k-points, 256-point k-mesh for the density and further k-points of its own for the field's response): 12 s on 4 vCPUs (AMD EPYC).", "pydefect, finite-size charge corrections, 94 runs: 2 to 6 s each on 4 vCPUs, summing to 3.7 min.", "Our DFT code, r²SCAN DFPT permittivity and Born charges with their ground state (4 atoms, 256 k-points, 256-point k-mesh for the density and further k-points of its own for the field's response): 8 s on 4 vCPUs (AMD EPYC).", "Our DFT code, RPA@r²SCAN dielectric matrix at one q-point with its ground state (4 atoms, 16 k-points, 395 empty bands, 150 eV screening cutoff): 2 s on 4 vCPUs (AMD EPYC).", "Our DFT code, DD-RSH-CAM single point (4 atoms, 256 k-points): 9 s on 16 vCPUs (AMD EPYC).", "Our DFT code, DD-RSH-CAM's screened stand-in single point with band energies (4 atoms, 256 k-points, bands at 2 k-points): 17 s on 16 vCPUs (AMD EPYC).", "Its runs, timed or not, include those on the perfect crystal, and any on an element, but not those behind its hull of competing phases."]}}